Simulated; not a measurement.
{"step": "SiH3N(C(CH3)(NCH3))(CH3)* → SiH2N(C(CH3)(NCH3))(CH3)* + H*", "face": "Ru(0001)", "about": "Part of a network of reactions for the thermal atomic layer deposition of Ru on itself. The slab was cut from the crystal at rev-vdW-DF2's lattice (a = 2.711, c = 4.276 Å), and is 6.4 Å thick, with its lowest 50% of atoms held. In rev-vdW-DF2's tests of this slab with Cl, CO and an adatom, a finer k-mesh than the energies' moved an energy of adsorption by up to 0.01 eV (0.5%), a wider cell (where the site was the same) by 0.01 eV (0.6%), and more held layers by 0.07 eV (3.3%), where the percentages are of those energies' mean size.", "method": "Plane-wave PAW DFT in our DFT code. rev-vdW-DF2 made the structures and vibrations, from starts that learned potentials proposed, and r²SCAN+rVV10, optB88-vdW and RPBE are single points on those structures. optB88-vdW is close kin to rev-vdW-DF2, so their agreement shows little, and RPBE has no dispersion, so it binds large fragments too weakly. A star marks what is adsorbed. Each fragment is alone in its cell on a clean face, where a film that grows is crowded and rough. Energies are electronic, with no zero-point energy unless they say so. The slab is Ru64, with its lowest 32 atoms held, in a cell of 1.02 nm² by 25 Å, with a dipole correction. Its k-mesh is 2×2 shifted for structures and 3×3 shifted for energies, which are extrapolated from a Gaussian smearing of 0.2 eV. Each energy had a search for lower electronic states. rev-vdW-DF2's also tested for a magnet, and the other methods have spin only where it found one. Wavenumbers are with the slab held still, so by the reduced mass the stretch of a bond to one of its atoms is too low, by up to about half where that atom is much the lighter. Reactants and products are each at their lowest found, and apart, from runs that aren't among those timed here. For a metal complex that any cycle doses, a whole silane, H2, O2, O3 and N2O, that is only among the forms in which it lands from the gas. Free molecules and solids were relaxed in rev-vdW-DF2 too, in cells and meshes of their own, and each method has one cutoff for them and the slab. Atoms count as bonded within 1.22 times the sum of their covalent radii plus 0.1 Å, and hollows of different stacking aren't told apart.", "search": "The learned potential PET-MAD began 36 scans and 80 guesses with the bonds half made, and refined the lowest, which it also tried at 24 other places. Another learned potential climbed from 32 copies of the lowest tops. DFT tried 3 of the lowest paths, and a lower one may exist. Moves between sites and conformers are taken to be faster than the step. One calculator jumped between all these structures, which is the likely cause of any warning on its trajectory's energy.", "known_errors": ["Against 15 barriers of small molecules on Ru, Rh, Ir and NiAl, derived from measurements (three are those of functionals that match molecular beams, one of them RPBE), the mean absolute error was 0.41 eV (46% of the mean size) in rev-vdW-DF2, 0.50 (55%) in r²SCAN+rVV10, 0.35 (39%) in optB88-vdW and 0.16 (18%) in RPBE. On average rev-vdW-DF2 put the 7 from the gas 0.56 eV (77%) too low, the 5 splittings on the surface 0.29 eV (31%) too low and the 3 recombinations 0.28 eV (22%) too high. In rev-vdW-DF2, 29 differences between them of over 0.2 eV (0.87 on average) were 58% off, and 86% had the right sign. So rev-vdW-DF2 missed our pass mark (0.2 eV and 25%, with differences under 50% off and 85% right in sign). RPBE met it. Trends between faces are barely tested. No measured case had a halogen, a precursor or a large ligand, or was on Mo or a silicide.", "A random 162 steps were searched again on PET-MAD alone, about three times as hard and from another seed. In rev-vdW-DF2 its top was over 0.1 eV lower (about 14% of a typical barrier) in 24, and that much higher in 11. Only 10 of the lower ones were converged saddles that lead to the products, and those were at most 0.5 eV lower.", "As a test of the program alone, VASP made r²SCAN+rVV10 single points on the same structures for 1099 steps of smaller fragments without spin. Its barriers differed from our DFT code's by a mean 0.004 eV (0.6% of their mean size), and by at most 0.03."], "outcome": "On the lowest proposed path DFT found no saddle, and its start relaxed straight to the products. The top is no stationary point: DFT relaxed it with its reacting coordinates held where PET-MAD's path was highest, and with springs on any other bond within the adsorbate that was about to part.", "top_above_the_free_molecule_eV": {"r²SCAN+rVV10": -4.0, "optB88-vdW": -3.11, "RPBE": -1.24, "signs": "agree"}, "rates": {"about": "By transition-state theory, at kT/h over the highest in free energy of the top and the two sides, with no tunnelling, diffusion or count of equivalent paths. Where two fragments meet, a constant is per site, and is to be multiplied by both coverages. The adsorbate's atoms vibrate harmonically on a rigid slab, with imaginary modes and those under 50 cm⁻¹ raised to that, which understates the entropy of what is loosely bound.", "°C": [200, 300, 400], "backward": {"rev-vdW-DF2_zero_point_change_to_the_top_eV": -0.08, "rev-vdW-DF2_prefactor_over_the_top_at_300_°C_per_s": "3.8e+13", "log10_rate_constant_per_s": {"rev-vdW-DF2": [4.2, 5.9, 7.1], "r²SCAN+rVV10": [4.3, 6.0, 7.2], "optB88-vdW": [4.3, 6.0, 7.2], "RPBE": [5.6, 7.1, 8.1], "range": [1.4, 1.2, 1.0], "range_without_RPBE": [0.1, 0.1, 0.1]}}}, "in_rev-vdW-DF2": {"apart": {"SiH2N(C(CH3)(NCH3))(CH3)*": "N to 2 Ru; C to 1 Ru; N to 1 Ru; Si to 3 Ru; H to 1 Ru", "H*": "H to 3 Ru"}, "along_the_path": {"top": {"eV_against_the_top_on_the_structures_mesh": 0.0, "parting_Si16–H18_Å": 2.14, "bonded": "H to 1 Ru (×3); N to 2 Ru; C to 1 Ru; Si to 3 Ru"}, "after": {"eV_against_the_top_on_the_structures_mesh": -0.15, "parting_Si16–H18_Å": 2.83, "bonded": "N to 2 Ru; C to 1 Ru; Si to 3 Ru; H to 1 Ru; H to 3 Ru"}}, "at_the_top": {"bonds_to_the_slab_Å": {"H4–Ru(s)": [2.0], "N5–Ru(s)": [2.16, 2.19], "C6–Ru(s)": [2.16], "Si16–Ru(s)": [2.37, 2.42, 2.92], "H17–Ru(s)": [1.69], "H18–Ru(s)": [1.66]}, "own_bonds_Å": {"C1–N5": 1.47, "N5–C6": 1.43, "C6–C7": 1.51, "C6–N11": 1.42, "N11–C12": 1.46, "N11–Si16": 1.78, "Si16–H17": 1.77, "Si16–H19": 1.5}, "bader_charge_e": -0.25, "bader_charges_e": {"C1": 0.28, "N5": -0.98, "C6": 0.59, "C7": 0.01, "N11": -1.38, "C12": 0.33, "Si16": 1.98}, "work_function_eV": {"clean": 5.3, "with_it": 3.98}, "d_band_centre_of_the_bonded_atoms_when_clean_eV": -1.46, "largest_move_of_a_slab_atom_Å": 0.15, "wavenumbers_cm-1": "244i 54 90 117 144 181 192 210 237 257 259 274 279 317 349 369 402 422 431 480 587 640 650 773 819 883 895 983 1004 1029 1046 1091 1106 1130 1185 1230 1320 1323 1366 1372 1403 1437 1446 1458 1487 1692 1772 2092 2490 2684 2899 2908 2939 2953 3006 3015 3020", "structure_Å": "C1 0.00 0.00 2.48; H2 0.59 -0.02 3.41; H3 -1.07 -0.13 2.68; H4 0.37 -0.94 1.96; N5 0.20 1.27 1.78; C6 1.26 2.11 2.23; C7 0.85 3.48 2.71; H8 0.03 3.92 2.09; H9 0.38 3.42 3.71; H10 1.69 4.18 2.75; N11 2.30 1.47 2.97; C12 2.56 1.88 4.35; H13 2.92 2.92 4.42; H14 3.33 1.22 4.77; H15 1.65 1.78 4.98; Si16 3.53 0.60 2.02; H17 2.83 -1.00 1.74; H18 4.72 2.33 1.59; H19 4.42 0.10 3.12; Ru(s) 0.25 -0.74 -0.03; Ru(s) -1.06 1.67 0.07; Ru(s) 1.58 1.70 0.13; Ru(s) 2.97 -0.74 0.07; Ru(s) 4.37 1.70 0.09"}}, "notes": ["SiH3N(C(CH3)(NCH3))(CH3)* has no energy, as it relaxed to SiH2N(C(CH3)(NCH3))(CH3)* + H*."], "doubts": ["Some of these results are doubtful; see the notes after them."], "notes_on_the_results": {"doubts": ["On PET-MAD the molecule broke as it landed in 68 of 112 tries, so it probably also has a faster way to split than this one."]}, "run_times": ["a search for a fragment's poses with the learned potential PET-MAD (83 atoms): 1,157 s on 16 vCPUs (Intel Xeon).", "a search for a step's saddles with the learned potential PET-MAD (83 atoms): 2,327 s on 16 vCPUs (AMD EPYC).", "rev-vdW-DF2 search for a saddle and its ends in our DFT code, with the learned potential PET-MAD choosing the steps, 2 runs (83 atoms): 349 to 892 s each on 16 vCPUs (AMD EPYC).", "rev-vdW-DF2 relaxation of a slab in our DFT code (64 atoms): 29 s on 16 vCPUs (AMD EPYC).", "rev-vdW-DF2 single point on a slab in our DFT code, with a search for lower electronic states, 3 runs (64 to 83 atoms): 18 to 615 s each on 16 vCPUs (AMD EPYC, Intel Xeon).", "r²SCAN+rVV10 single point on a slab in our DFT code, with a search for lower electronic states, 2 runs (64 to 83 atoms): 115 to 179 s each on 16 vCPUs (AMD EPYC).", "optB88-vdW single point on a slab in our DFT code, with a search for lower electronic states, 2 runs (64 to 83 atoms): 35 to 51 s each on 16 vCPUs (AMD EPYC).", "RPBE single point on a slab in our DFT code, with a search for lower electronic states, 2 runs (64 to 83 atoms): 31 to 50 s each on 16 vCPUs (AMD EPYC).", "searches for saddles and their ends with a learned potential, and not DFT (83 atoms): 9 s on one shared H100.", "rev-vdW-DF2 force constants of an adsorbate by finite differences in our DFT code, 4 runs (83 atoms): 295 to 1,305 s each on 16 vCPUs (AMD EPYC, Intel Xeon)."]}